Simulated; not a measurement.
{"formula": "Ca2AuGa5", "space_group": "Cmcm", "property": "orbital make-up of the electronic states", "method": {"name": "r²SCAN, with Löwdin's projections of the states", "program": "our DFT code", "known_error": "In our tests on 61 crystals, our DFT code and VASP agreed within 0.05 eV on a centre and 1 point on a share nine times in ten, but another choice of orbitals often changes a share by 10 to 60% of itself, and typically moves a centre by 0.1 eV, or by 0.3 for an early metal's d and 0.7 for a metal's p."}, "notes": ["Our DFT code projects the states on free atoms' orbitals, made orthogonal by Löwdin's method, and our own script averages over energy, so counts and shares are approximate.", "A shell's centre is the mean energy of the middle 80% of its filled states, over all its element's atoms, and its marks are the means around their 10% and 90% points. Its count includes its share of the bonds, so a formally empty shell has one too.", "Energies are from the Fermi level, and states are counted down to −12 eV, or −17 for Ga 4s and Ga 4p. A shell may have gaps between its marks, so its centre is a mean and needn't be a level. Weight in a distant band can pull a mark far out, and the centre too.", "Densities of states are of both spins, and are converged to about 5%, except beside narrow peaks and in dips. Those at the Fermi level are averaged over about 0.1 eV, so beside a steep edge they take in its tail.", "The rest of the states lies in shells that aren't named, such as most elements' outer s, or in no orbital, as between the atoms. Most metals' empty p shells aren't projected on, so their neighbours' counts and shares take in part of that weight.", "The empty d shell of Ca is projected on for the shares, and not for the counts.", "The d shell of Ca is wide enough to take in part of the neighbours' states, so its weight at the Fermi level can be too high.", "These states are calculated without spin–orbit coupling, which would split Au 5d."], "values": {"filled_shells": {"Au 5d": {"electrons_per_atom": 9.7, "centre_eV": -5.03, "lower_mark_eV": -5.9, "upper_mark_eV": -4.1}, "Ga 4s": {"electrons_per_atom": 1.2, "centre_eV": -6.48, "lower_mark_eV": -10.0, "upper_mark_eV": -1.9}, "Ga 4p": {"electrons_per_atom": 2.4, "centre_eV": -3.42, "lower_mark_eV": -8.1, "upper_mark_eV": -0.7}}, "states_at_the_fermi_level_per_eV_per_atom": 0.32, "mean_states_per_eV_per_atom_in_ranges_from_the_fermi_level": {"−1.5 to 0 eV": 0.35, "−0.3 to 0 eV": 0.34, "0 to 0.3 eV": 0.29, "0 to 1.5 eV": 0.33}, "shares_at_the_fermi_level_percent": {"Ga 4p": 50, "Ca 3d": 24, "Ga 4s": 9, "Au 5d": 2, "the rest": 15}, "states_at_the_fermi_level_per_eV_per_atom_of_its_element": {"Ca 3d": 0.31, "Au 5d": 0.052, "Ga 4s": 0.048, "Ga 4p": 0.26}}, "structure": {"cell": {"a": 4.256, "b": 16.736, "c": 9.138}, "sites": [["Ca", "4a", 0, 0, 0], ["Ca", "4c", 0, 0.1956, 0.25], ["Au", "4c", 0, 0.5538, 0.25], ["Ga", "4c", 0, 0.4033, 0.25], ["Ga", "8f", 0, 0.1921, 0.6069], ["Ga", "8f", 0, 0.3525, 0.5253]], "relaxed_in": "r²SCAN", "starting_structure": "a calculated one from the Alexandria database"}, "ground_state": {"method": "r²SCAN", "program": "our DFT code", "energy_above_hull_meV_per_atom": 29, "magnetic_order": "none"}, "notes_on_the_results": {"notes": ["Within 1.5 eV of the Fermi level the density of states, per eV and atom and averaged over about 0.1 eV, is highest (0.45) at the upper end of that range. Within 1.5 eV of the Fermi level it is lowest (0.24) at +0.40 eV."]}, "run_times": {"this_property": ["Our DFT code, r²SCAN single point with density of states, 2 runs (16 atoms, 324 k-points, 2,048-point k-mesh for the density of states): 76 to 89 s each on 16 vCPUs (AMD EPYC).", "Of these, the runs added for the analysis of the shells (methods run: r²SCAN) used 20 vCPU-minutes.", "Of these, the runs added for the analysis of the Fermi level (methods run: r²SCAN) used 24 vCPU-minutes.", "A calculation may also rest on runs that weren't added for it."]}}